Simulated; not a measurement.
{"formula": "Ba2In5P5", "space_group": "Pnma", "property": "point defect", "of": {"defect": "N on P's site", "site": ["P", "4c", 0.3849, 0.25, 0.5116]}, "method": {"name": "r²SCAN+rVV10 supercell at one k-point, searched from several starting structures in PBEsol, corrected for its size, and set against HSE06's band edges", "program": "VASP 6.6.1, with our DFT code for the band edges and the permittivity, and pydefect 0.10.1 for the correction"}, "notes": ["N₂ is taken as no richer than at 1000 K and 1 bar, and all else is at 0 K.", "An electron that might trap itself beside it wasn't sought. Only the nearest neighbours are listed, so longer bonds may be left out."], "caution": "The crystal's structure or ground state is in some doubt; see the notes after the results.", "values": {"host_band_gap_eV": 0.86, "stable_charges": [0], "transition_levels": [], "formation_energy_with_fermi_level_at_valence_band_top_eV": {"0": 1.83}, "formation_energy_with_fermi_level_in_mid_gap_eV": 1.83, "growth_for_these_energies": {"favours_the_defect": "most", "chemical_potentials_from_elements_at_0_K_eV": {"N": -1.03, "P": -0.69}, "in_equilibrium_with": ["N₂ gas at 1000 K and 1 bar", "solid BaIn₂P₂ from the Materials Project", "solid BaIn₄ from the Materials Project"]}}, "structure": {"cell": {"a": 17.316, "b": 4.17, "c": 17.519}, "sites": [["Ba", "4c", 0.0196, 0.25, 0.1216], ["Ba", "4c", 0.0415, 0.25, 0.63], ["In", "4c", 0.1576, 0.25, 0.3102], ["In", "4c", 0.1717, 0.25, 0.9412], ["In", "4c", 0.2897, 0.25, 0.6258], ["In", "4c", 0.3134, 0.25, 0.2767], ["In", "4c", 0.3298, 0.25, 0.9725], ["P", "4c", 0.084, 0.25, 0.4412], ["P", "4c", 0.1046, 0.25, 0.8088], ["P", "4c", 0.3025, 0.25, 0.1249], ["P", "4c", 0.3849, 0.25, 0.5116], ["P", "4c", 0.3917, 0.25, 0.7353]], "relaxed_in": "r²SCAN+rVV10", "starting_structure": "a measured one from the Crystallography Open Database"}, "ground_state": {"method": "r²SCAN+rVV10", "program": "our DFT code", "energy_above_hull_meV_per_atom": 0, "magnetic_order": "none"}, "notes_on_the_results": {"notes": ["Charges from +2 to −2 were calculated, in a supercell of 144 atoms whose images lie 12.5 Å apart. There, at one mean-value k-point, away from Γ, VASP relaxed 17 defect structures with PBEsol, and then, with r²SCAN+rVV10, the best at each charge that the defect held. A relaxation stops, often at its first step in the second functional, once it is predicted to gain under 4 meV more in the first or 8 meV in the second, and that gain is counted. One that runs out of steps may have up to 50 meV left. The size correction (after Kumagai and Oba) uses a static permittivity of 18 to 22 by axis. Of three sites it is on the one that is lowest at a charge of 0, by 0.06 and 0.28 eV in PBEsol. Its other charges were started only there, and on another site its levels may differ. Of the five sites that P has, only three were calculated.", "Aligned by the mean electrostatic potential, HSE06's valence-band top lies 0.15 eV below r²SCAN+rVV10's, and its conduction-band bottom 0.14 eV above r²SCAN+rVV10's, whose gap is 0.57 eV with the supercell's settings. Unless it is said below, a deep level stays put while those edges move, so its depth changes by that edge's shift.", "The defect is neutral at every Fermi level, with no level in the gap.", "At a charge of 0, it has 3 In at 2.25 to 2.28 Å, where P had 3 In at 2.61 Å.", "The remaining notes are on the crystal's structure and ground state.", "At its size, the gap in r²SCAN+rVV10 is typically 20 to 40% too narrow, by our tests, and can be under half the real one."], "on_the_method": {"known_error": "This sort of defect wasn't checked systematically, but donors' levels deeper than 0.1 eV were 0.4 eV from measured ones on average, and anion vacancies' 0.6 eV; formation energies were 0.5 eV off for Schottky and Frenkel pairs, nearly all in halides, and a like calculation of neutral oxygen vacancies was 0.8 eV off."}}, "run_times": {"this_property": ["Our DFT code, r²SCAN single point (48 atoms, 8 k-points): 37 s on 4 vCPUs (AMD EPYC).", "Our DFT code, r²SCAN single point (48 atoms, 40 k-points): 25 s on 16 vCPUs (AMD EPYC).", "Our DFT code, r²SCAN single point with band energies, 2 runs (48 atoms, 24 k-points): 30 s (bands at 5 k-points) and 77 s (bands at 68 k-points) on 16 vCPUs (AMD EPYC).", "Our DFT code, HSE06 single point with band energies (48 atoms, 5 k-points, bands at 1 k-point): 4.8 min on 32 vCPUs (AMD EPYC).", "Our DFT code, r²SCAN single point with band energies (48 atoms, 24 k-points, bands at 4 k-points): 43 s on 4 vCPUs (Intel Xeon 6975P-C).", "Our DFT code, r²SCAN DFPT Γ-point phonons, permittivity and Born charges with their ground state (48 atoms, 40 k-points, further k-points of its own for the field's response): 27 min on 16 vCPUs (AMD EPYC).", "pydefect, finite-size charge corrections, 12 runs: 2 to 4 s each on 4 vCPUs, summing to 36 s.", "Its runs, timed or not, include those on the perfect crystal, and any on an element, but not those behind its hull of competing phases."]}}